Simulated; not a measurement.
{"formula": "Na8Si7O18", "space_group": "R-3m", "property": "phonon spectrum", "method": {"name": "harmonic phonons by finite displacements in r²SCAN", "program": "Our DFT code for the forces and phonopy 4.13 for the interpolation, with our own scripts for the force constants and sums", "known_error": "In our tests of r²SCAN, 11 of 136 crystals with a measured structure had an imaginary mode, and in 7 crystals whose lowest mode was at 20i to 73i cm⁻¹, VASP's lay within 9 cm⁻¹ of it."}, "notes": ["The force constants are from frozen waves at 4 distinct wavevectors, on a superlattice that is at least 14 Å across.", "The LO–TO splitting is from Born charges and ε∞ found by perturbation theory in our DFT code with r²SCAN.", "The optical frequencies at Γ are without the shift of the longitudinal modes.", "The zone's boundary is listed only where a wave doubles the cell.", "The dispersion's lines are in the reciprocal axes of the conventional cell, and run from Γ up to the wave that doubles the primitive cell. A point with * is interpolated, which is least sure for the lowest branches, and can make a real mode imaginary. At ζ = 0 the longitudinal modes have their shift for that direction. Only the lowest and the highest modes are listed, and … stands for the rest.", "A negative frequency is an imaginary one.", "Wavevectors q are in the reciprocal axes of the conventional cell.", "The remaining notes are on the crystal's structure and ground state.", "The measured crystal that matches it was made under high pressure, and may be only metastable at normal pressure.", "The gap in r²SCAN is typically 20 to 30% too narrow, by our tests."], "caution": "Some of these results are doubtful; see the notes after them.", "values": {"has_imaginary_modes": true, "most_imaginary_frequency_cm-1": -68, "most_imaginary_at": "q = (0, 0, 3/2)", "highest_frequency_cm-1": 1181, "optical_frequencies_at_gamma_cm-1": [70, 103, 103, 107, 127, 127, 135, 139, 139, 146, 146, 158, 162, 172, 172, 174, 174, 176, 181, 185, 185, 200, 202, 202, 221, 224, 224, 242, 242, 253, 258, 263, 263, 274, 274, 275, 297, 300, 300, 300, 301, 301, 313, 315, 315, 338, 344, 351, 376, 376, 376, 376, 411, 411, 418, 442, 442, 445, 445, 447, 447, 448, 467, 478, 478, 480, 493, 493, 560, 560, 563, 585, 600, 630, 630, 678, 678, 705, 896, 896, 925, 930, 930, 977, 1005, 1005, 1022, 1022, 1031, 1062, 1088, 1088, 1088, 1088, 1103, 1122], "highest_longitudinal_frequency_at_gamma_cm-1": 1181, "frequencies_at_zone_boundary_cm-1": {"q = (0, 0, 3/2)": [-68, 72, 74, 74, 103, 103, 126, 129, 129, 135, 135, 141, 141, 144, 147, 161, 172, 172, 184, 184, 192, 202, 202, 207, 208, 208, 208, 213, 213, 223, 239, 244, 244, 253, 262, 269, 269, 271, 271, 276, 276, 280, 307, 313, 313, 335, 340, 346, 346, 346, 354, 354, 354, 370, 370, 395, 395, 412, 412, 416, 416, 433, 457, 492, 492, 498, 513, 518, 518, 525, 525, 570, 572, 579, 579, 592, 592, 618, 664, 664, 684, 911, 911, 921, 921, 925, 1006, 1006, 1010, 1029, 1041, 1041, 1077, 1077, 1083, 1083, 1084, 1143, 1152], "q = (0, 1/2, 1)": [24, 90, 99, 100, 102, 115, 121, 128, 135, 136, 142, 143, 144, 156, 157, 160, 163, 172, 177, 180, 182, 183, 192, 196, 199, 207, 215, 217, 226, 228, 228, 241, 242, 247, 256, 258, 259, 263, 278, 284, 287, 289, 298, 306, 316, 318, 330, 338, 346, 355, 362, 363, 370, 371, 378, 397, 406, 411, 415, 429, 434, 437, 442, 450, 472, 479, 503, 503, 514, 545, 545, 557, 558, 574, 585, 602, 612, 615, 652, 677, 703, 896, 916, 925, 931, 959, 966, 1024, 1024, 1025, 1025, 1035, 1058, 1074, 1078, 1090, 1105, 1141, 1146], "q = (1/2, 0, 1/2)": [85, 90, 92, 99, 100, 107, 108, 112, 137, 138, 145, 146, 147, 149, 159, 159, 162, 171, 182, 182, 183, 185, 191, 193, 196, 197, 200, 200, 221, 222, 228, 228, 254, 254, 255, 264, 266, 273, 282, 283, 287, 291, 305, 310, 318, 319, 325, 325, 337, 351, 358, 366, 378, 389, 394, 402, 403, 405, 420, 429, 436, 438, 444, 448, 453, 460, 504, 513, 519, 526, 545, 549, 553, 562, 592, 594, 619, 621, 674, 689, 705, 892, 910, 922, 925, 966, 995, 1005, 1014, 1023, 1031, 1035, 1047, 1083, 1093, 1094, 1102, 1114, 1152]}, "dispersion_cm-1": {"(ζ, 0, 0)": {"ζ = 0": [0, 0, 0, 70, 103, 107, 114, 127, 127, 135, 139, 144, 146, 148, 158, 162, 172, 172, "…", 1088, 1088, 1088, 1103, 1122, 1125], "ζ = 3/4*": [41, 87, 94, 98, 107, 108, 118, 120, 129, 134, 134, 143, 144, 151, 154, "…", 1079, 1089, 1091, 1142, 1150], "ζ = 3/2": [24, 90, 99, 100, 102, 115, 121, 128, 135, 136, 142, 143, 144, 156, 157, "…", 1078, 1090, 1105, 1141, 1146]}, "(ζ, ζ, 0)": {"ζ = 0": [0, 0, 0, 70, 103, 107, 114, 127, 127, 135, 139, 144, 146, 148, 158, 162, 172, 172, "…", 1088, 1088, 1088, 1103, 1122, 1125], "ζ = 1/3*": [60, 91, 95, 103, 111, 112, 115, 121, 135, 138, 139, 149, 151, 152, 157, "…", 1084, 1090, 1105, 1131, 1143], "ζ = 1/2": [24, 90, 99, 100, 102, 115, 121, 128, 135, 136, 142, 143, 144, 156, 157, "…", 1078, 1090, 1105, 1141, 1146]}, "(0, 0, ζ)": {"ζ = 0": [0, 0, 0, 70, 103, 103, 109, 127, 127, 135, 139, 139, 146, 146, 160, 162, 172, 172, 174, 174, 178, 181, 185, 185, "…", 1062, 1088, 1088, 1088, 1088, 1122, 1181], "ζ = 3/4*": [76, 83, 83, 88, 97, 97, 116, 128, 128, 135, 137, 137, 142, 142, 150, 156, 156, 159, 175, 175, 183, 187, "…", 1068, 1079, 1079, 1086, 1086, 1138, 1165], "ζ = 3/2": [-68, 72, 74, 74, 103, 103, 126, 129, 129, 135, 135, 141, 141, 144, 147, 161, 172, 172, 184, 184, 192, 202, 202, "…", 1077, 1077, 1083, 1083, 1084, 1143, 1152]}}, "density_of_states": {"bin_width_cm-1": 100, "percent_of_modes": [4, 22, 18, 14, 11, 8, 5, 1, 1, 5, 10, 3], "percent_imaginary": 0.1}, "mean_frequency_cm-1": null, "zero_point_energy_meV_per_atom": null, "vibrational_entropy_J_per_K_mol_atoms": null, "isochoric_heat_capacity_J_per_K_mol_atoms": null}, "structure": {"cell": {"a": 9.896, "c": 12.995}, "sites": [["Na", "6c", 0, 0, 0.2349], ["Na", "9d", 0.5, 0, 0.5], ["Na", "9e", 0.5, 0, 0], ["Si", "3a", 0, 0, 0], ["Si", "18h", 0.1557, 0.8443, 0.5724], ["O", "18g", 0.2655, 0, 0.5], ["O", "18h", 0.0834, 0.9166, 0.0854], ["O", "18h", 0.1105, 0.8895, 0.6775]], "relaxed_in": "r²SCAN", "starting_structure": "a measured one from the Crystallography Open Database"}, "ground_state": {"method": "r²SCAN", "program": "our DFT code", "energy_above_hull_meV_per_atom": 30, "magnetic_order": "none"}, "notes_on_the_results": {"notes": ["There are imaginary modes at 1 of the 4 wavevectors that were calculated. The lowest calculated mode is 68i cm⁻¹ at q = (0, 0, 3/2). It has 98% of its kinetic energy on O. O moves furthest. So the crystal would distort at 0 K, unless zero-point motion prevents it. Heat can make such a structure stable, which harmonic phonons can't show.", "The sums over the modes don't count as values, since they need every mode to be real. With every imaginary mode, which is 0.1% of all, taken as a real one of the same size, the sums over the zone give a mean frequency of 446 cm⁻¹, a zero-point energy of 83.0 meV per atom, and at 298 K an entropy of 17.1 and a heat capacity of 17.3 J/(K·mol of atoms). The lowest gap in the spectrum runs from 705 to 892 cm⁻¹."]}, "run_times": {"this_property": ["Our DFT code, r²SCAN single point (33 atoms, 32 k-points): 14 s on 4 vCPUs (AMD EPYC).", "Our DFT code, r²SCAN single point, 95 runs: from 8 s (33 atoms, 32 k-points) to 23 s (66 atoms, 16 k-points) on 16 vCPUs, summing to 25 min.", "Our DFT code, r²SCAN DFPT permittivity and Born charges with their ground state (33 atoms, 32 k-points, further k-points of its own for the field's response): 19 s on 16 vCPUs (AMD EPYC).", "phonopy, phonon spectrum and thermal properties from given force constants (33 atoms): 6 s on 4 vCPUs (AMD EPYC).", "phonopy, phonon density of states from given force constants (33 atoms): 3 s on 4 vCPUs (AMD EPYC).", "phonopy, phonon dispersion from given force constants (33 atoms): 2 s on 4 vCPUs (AMD EPYC).", "Together these used 6.8 vCPU-hours."]}}